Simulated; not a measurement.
{"formula": "RhSF", "space_group": "P3m1", "property": "electric field gradients and quadrupole couplings", "method": {"name": "r²SCAN+rVV10", "program": "dft", "known_error": "In our tests on 74 crystals, 83 quadrupole couplings of various elements lay typically 10% from the measured ones, and within 25% four times in five, though small ones can be far off."}, "notes": ["The gradients are for atoms at rest. Vzz is the tensor's principal value of largest size. A coupling is the size of eQVzz/h, for the isotope's tabulated quadrupole moment Q (Stone, IAEA, INDC(NDS)-0833, 2021).", "The remaining notes are on the crystal's structure and ground state.", "In our tests on compounds of Rh, Ir, Pd, Pt or Au with oxygen or a halogen, the gap in r²SCAN+rVV10 was typically 30 to 50% narrower than HSE06's, which may itself be too wide."], "structure": {"cell": {"a": 3.276, "c": 4.817}, "sites": [["Rh", "1a", 0, 0, 0], ["S", "1b", "1/3", "2/3", 0.2467], ["F", "1c", "2/3", "1/3", 0.7524]], "relaxed_in": "r²SCAN+rVV10", "starting_structure": "a guess, made by putting other elements into another crystal's structure, and relaxing or resizing it with learned potentials"}, "values": {"sites": {"Rh": {"Vzz_1e21_V_per_m2": -2.61, "asymmetry": 0.0}, "S": {"Vzz_1e21_V_per_m2": -11.1, "asymmetry": 0.0, "Vzz_axis": "along c", "isotope": "33S", "quadrupole_coupling_size_MHz": 18.6, "highest_NQR_line_MHz": 9.3}, "F": {"Vzz_1e21_V_per_m2": -1.65, "asymmetry": 0.0}}}, "ground_state": {"method": "r²SCAN+rVV10", "program": "dft", "energy_above_hull_meV_per_atom": 0, "magnetic_order": "none"}, "notes_on_the_results": {"notes": ["By Löwdin's projections, S's p orbital along the axis of Vzz holds 1.55 electrons, and the two across it 1.28 each on average. These counts move charge from anions to cations, so they compare only between sites with like neighbours, and to about 0.03 electron. In our tests such counts followed large changes of a gradient, but not always those of about 10%."]}, "run_times": {"this_property": ["r²SCAN+rVV10 single point with electric field gradients (3 atoms, 972 k-points): 6 s on 4 vCPUs (AMD EPYC).", "r²SCAN+rVV10 single point (3 atoms, 972 k-points): 5 s on 4 vCPUs (AMD EPYC).", "Together these used 44 vCPU-seconds."]}}